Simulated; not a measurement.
{"formula": "Al2SbAs", "space_group": "P-4m2", "property": "phonon-limited carrier mobility", "of": {"carriers": "holes"}, "method": {"name": "Iterated Boltzmann equation with all phonons and electron–phonon matrix elements in PBEsol at the structure given, dipoles and quadrupoles included, on bands that our own script fitted to HSE06's, with spin–orbit coupling in the bands but not in the permittivities", "program": "ABINIT 10.8.3, and our DFT code for HSE06's bands", "known_error": "It leaves out defects, dopants and two-phonon scattering, and in our tests on ten mobilities it gave 0.7 to 3.2 times the measured value, and typically 1.7 times."}, "notes": ["The mobility is the ordered model's. Order can split the bands' edges, and scattering by disorder is left out, so the disordered alloy's may be several times lower.", "The conductivity mass is the harmonic mean over three axes.", "Values without an axis are means over directions.", "The acoustic phonons' share is that of the resistivity's mean over directions, on the coarser mesh of wavevectors.", "The remaining notes are on the crystal's structure and ground state.", "Without spin–orbit coupling, a narrow gap in r²SCAN+rVV10 of a compound of Sb, Te, Hg or Tl can be too wide as well as too narrow.", "With spin–orbit coupling a gap in r²SCAN+rVV10 is usually too narrow, so it needn't be nearer the real one than the gap without."], "structure": {"cell": {"a": 4.177, "c": 5.92}, "sites": [["Al", "2g", 0, 0.5, 0.2692], ["Sb", "1a", 0, 0, 0], ["As", "1c", 0.5, 0.5, 0.5]], "relaxed_in": "r²SCAN+rVV10", "starting_structure": "an ordered model of a disordered alloy, made by putting other elements into a structure from the Materials Project or the Crystallography Open Database and relaxing it with the learned potential PET-OMat"}, "values": {"drift_mobility_300K_cm2_per_V_s": 630, "drift_mobility_by_axis_300K_cm2_per_V_s": {"a": 740, "c": 410}, "weighted_mobility_300K_cm2_per_V_s": 110, "diffusion_coefficient_300K_cm2_per_s": 16, "momentum_relaxation_time_300K_fs": 140, "acoustic_branches_share_of_resistance_to_nearest_5_percent": 10, "conductivity_mass_300K_in_electron_masses": 0.39, "conductivity_mass_by_axis_300K_in_electron_masses": {"a": 0.33, "c": 0.56}, "density_of_states_mass_of_all_valleys_300K_in_electron_masses": 0.32, "effective_density_of_states_300K_1e19_per_cm3": 0.46, "modelled_seebeck_coefficient_at_1e18_per_cm3_300K_microvolt_per_K": 310, "modelled_highest_power_factor_300K_microwatt_per_cm_K2": 14, "electronic_permittivity": 9.4, "static_permittivity": 11.1, "highest_phonon_energy_meV": 46}, "ground_state": {"method": "r²SCAN+rVV10", "program": "our DFT code", "energy_above_hull_meV_per_atom": 37, "magnetic_order": "none"}, "notes_on_the_results": {"notes": ["The holes lie in one valley at Γ. The band's next maximum is 0.59 eV further from the gap, in two valleys at R.", "The permittivities are PBEsol's, with its gap widened by 0.71 eV, as much as HSE06 widens it between PBEsol's edges. 1/ε∞ − 1/ε₀, together with the polar phonons' energy, sets how strongly those of long wavelength scatter. At shorter wavelengths the scattering keeps more of PBEsol's own screening.", "The Seebeck coefficient and the power factor are from a model with these carriers alone, in which the conductivity is a power of the energy, fitted to the Boltzmann equation's solution. The power factor is the highest within the doping that the model covers, at about 6 × 10¹⁸ per cm³. The model leaves out scattering by dopants, screening by their carriers, and phonon drag. In our tests on 19 samples of seven crystals, within the doping that it covers, the model gave 0.3 to 1.4 times the measured Seebeck coefficients, and typically 0.8 times. It gave 1.2 to 6 times four measured power factors.", "With PBEsol's own bands (conductivity mass 0.38 mₑ) and electronic permittivity (10.9), the mobility would be about 1.2 times as high. With a third as many wavevectors for the carriers, the mobility is 2% higher. That is for the mean. The coarser mesh gives 760 in the basal plane and 430 along c.", "A first run, on a mesh of 58×58×38 wavevectors for the carriers, gave 640 cm²/(V s) as a mean over directions, with 750 in the basal plane and 430 along c. Since its power factor was 14 μW/(cm K²), against 18 with a third as many, a second run was made on 80×80×56, and the other numbers here are from that."]}, "run_times": {"this_property": ["ABINIT, PBEsol search for band valleys with its ground state (4 atoms, bands with spin–orbit coupling): 1.8 min on 32 vCPUs (Intel Xeon).", "ABINIT, PBEsol DFPT electron–phonon coupling with its ground state and iterative Boltzmann mobilities, 2 runs (4 atoms, 48-point q-mesh, bands with spin–orbit coupling): 16 min (k-meshes up to 58×58×38 near the band edge) and 34 min (k-meshes up to 80×80×56 near the band edge) on 60 vCPUs."]}}